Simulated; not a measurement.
{"material": "amorphous Zn₃₉Sn₃₄Ga₂₇ oxide", "family": "amorphous oxide semiconductors", "design": {"base": "Zn", "second": "Ga", "second_percent": 27, "third": "Sn", "third_percent": 34, "fourth": null, "fourth_percent": 0}, "nominal_atomic_percent": {"Ga": 10.91, "O": 59.6, "Sn": 13.74, "Zn": 15.76}, "method": "One cell of this glass, which learned potentials quenched from the melt and DFT then relaxed. One cell's values scatter about the glass's. Springs kept the hot anions from pairing. So fast a quench leaves more disorder than a real glass has, and the composition may really crystallise or unmix. VASP then calculated the cells in r²SCAN+rVV10 at one k-point, without spin. A cell counts as relaxed if no force is over 0.15 eV/Å. A learned potential proposes how the ions follow a strain or a field, and directions in which it slides are pinned. That can leave one cell's modulus a fifth too high. The moduli are Voigt's averages, an upper bound. Neighbours are counted within 1.32 times the cation's usual distance to its three nearest anions, and their means are over the cations. The mean bond length averages each kind of bond's median. The formation energy is from the elements' crystals and molecules, whose runs had their own cutoff and k-meshes, with no correction. The electrons' responses are plain r²SCAN's. ε∞ is from our DFT code, by perturbation theory on a 3×3×3 mesh, with the cells as VASP had relaxed them. The ions' part of κ is VASP's, with Born charges from a finite field at one k-point. The spectrum is VASP's, of independent electrons on a 3×3×3 mesh, with the empty bands raised by HSE06's shift. Tauc's line is fitted where α is 30,000 to 200,000 per cm, and no gap is given where it ends well below the cells' lowest transitions. The index is at 633 nm, from our DFT code's ε∞, with that spectrum's dispersion.", "check_against_measurements": {"summary": "Against measurements on dense films and bulk glasses of oxides and oxynitrides, this method's mean error, and its root-mean-square error in a change, were: density 1% low and 5% (45 cases); Young's modulus 18% low and 21% (29 cases); index 1% high and 3% (34 cases); dielectric constant κ 3% low and 37% (76 cases); Tauc gap 13% low and 23% (31 cases, and 1 with no value). Over amorphous materials of all sorts, they were 1% high and 2% for 50 bond lengths, and 1% high and 13% for 53 coordination numbers. No formation energy or thermal conductivity was compared. Those cases had ε∞ from VASP's finite field at one k-point, so the index and κ with our DFT code's ε∞ haven't been compared with measurements.", "properties": {"density": {"bar": "met", "least_change_taken_as_resolved": "12%"}, "Young's modulus": {"bar": "missed, with an error in a change of 21% (23% among films), against a bar of 11% and 64% for predicting no change", "least_change_taken_as_resolved": "26%"}, "refractive index": {"bar": "missed, with an error in a change of 4.1% among films, against a bar of 3.5% and 19% for predicting no change", "least_change_taken_as_resolved": "7%"}, "dielectric constant κ": {"bar": "missed, with an error in a change of 37% (45% among films), against a bar of 15% and 90% for predicting no change", "least_change_taken_as_resolved": "57%"}, "mean bond length": {"bar": "missed, with an error in a change of 2.7% among films, against a bar of 2% and 22% for predicting no change", "least_change_taken_as_resolved": "4%"}, "mean coordination number": {"bar": "missed, with an error in a change of 13% (15% among films), against a bar of 10% and 69% for predicting no change", "least_change_taken_as_resolved": "17%"}}}, "atoms_in_the_cell": {"Ga": 12, "O": 62, "Sn": 14, "Zn": 16}, "density_g_per_cm3": 5.953, "youngs_modulus_gpa": 110.786, "mean_coordination": 4.976, "mean_bond_length_angstrom": 2.004, "formation_energy_ev_per_atom": -1.746, "static_dielectric_constant": 13.827, "refractive_index": 2.073, "bulk_modulus_gpa": 94.824, "shear_modulus_gpa": 42.438, "electronic_dielectric_constant": 4.103, "hse06_gap_between_levels_at_gamma_ev": 2.521, "failures": [], "structure_from_the_learned_potential": {"cubic_cell_side_angstrom": 10.876, "positions_angstrom": {"Ga": [[0.369, 3.177, 4.727], [9.817, 1.567, 2.447], [7.975, 8.246, 10.573], [10.444, 9.761, 3.858], [5.613, 0.172, 6.153], [3.484, 0.831, 8.343], [1.9, 6.618, 7.546], [8.321, 7.598, 3.868], [5.376, 7.932, 5.733], [5.145, 8.005, 0.752], [10.065, 6.399, 9.618], [2.656, 9.72, 6.024]], "O": [[5.059, 10.851, 7.923], [5.971, 4.543, 9.001], [0.969, 8.198, 7.22], [0.452, 8.418, 2.722], [3.809, 0.391, 5.563], [7.186, 6.612, 10.092], [3.061, 9.009, 4.324], [6.68, 1.67, 5.814], [9.192, 1.643, 7.123], [2.486, 2.241, 1.657], [7.25, 4.428, 6.701], [0.883, 10.694, 10.593], [3.43, 2.563, 7.729], [9.788, 7.997, 0.044], [0.584, 2.787, 9.384], [6.21, 7.22, 7.348], [10.196, 10.215, 8.111], [9.859, 1.905, 4.322], [3.827, 8.468, 6.786], [10.728, 0.011, 2.401], [6.421, 5.593, 1.884], [9.164, 1.619, 10.303], [3.653, 4.91, 3.001], [6.856, 8.601, 1.141], [4.544, 6.342, 5.074], [6.719, 7.03, 4.446], [5.9, 9.606, 5.057], [0.879, 6.052, 9.032], [9.47, 10.01, 5.623], [9.161, 6.202, 2.941], [9.968, 4.234, 5.608], [3.369, 6.446, 8.636], [4.231, 7.882, 2.347], [10.325, 5.368, 0.295], [5.064, 1.249, 3.163], [3.484, 10.464, 1.753], [1.708, 6.402, 1.588], [5.986, 0.342, 0.648], [7.977, 3.811, 0.572], [2.216, 3.204, 4.387], [0.972, 2.211, 6.373], [2.048, 10.701, 7.674], [7.733, 9.73, 9.455], [9.045, 7.298, 8.234], [1.854, 8.279, 10.409], [4.472, 6.343, 0.16], [1.667, 6.404, 4.493], [2.364, 4.334, 0.094], [3.269, 1.001, 10.21], [4.677, 3.724, 5.598], [9.591, 7.304, 5.257], [5.436, 2.99, 0.619], [0.316, 4.314, 3.135], [10.756, 2.599, 1.156], [8.058, 1.223, 2.014], [7.323, 3.763, 4.074], [9.11, 4.806, 8.914], [1.018, 10.358, 5.13], [4.662, 8.978, 10.108], [1.998, 4.973, 6.708], [6.858, 1.491, 9.18], [8.705, 9.22, 3.146]], "Sn": [[9.814, 3.601, 10.417], [2.444, 6.282, 10.445], [2.005, 4.25, 2.062], [1.395, 1.718, 0.021], [8.372, 2.96, 5.693], [9.875, 8.437, 6.832], [7.208, 1.937, 0.29], [3.093, 4.968, 4.989], [8.589, 0.545, 8.735], [5.954, 4.961, 0.087], [10.822, 0.528, 6.452], [2.32, 7.693, 3.09], [4.307, 1.37, 1.32], [7.431, 5.817, 8.196]], "Zn": [[5.888, 10.478, 9.657], [0.055, 9.484, 0.986], [6.315, 5.223, 5.189], [1.569, 3.481, 7.882], [2.946, 9.757, 0.102], [10.51, 6.733, 1.662], [3.01, 2.08, 5.724], [4.28, 10.336, 3.629], [7.366, 10.248, 2.148], [5.143, 3.565, 7.556], [4.654, 7.878, 8.468], [5.142, 6.315, 3.079], [5.723, 2.578, 4.276], [8.025, 4.706, 2.469], [1.137, 9.467, 8.954], [10.574, 5.795, 4.448]]}}, "structure_relaxed_by_dft": {"cubic_cell_side_angstrom": 10.816, "positions_angstrom": {"Ga": [[0.362, 3.17, 4.735], [9.773, 1.646, 2.44], [7.937, 8.205, 10.527], [10.368, 9.777, 3.855], [5.559, 0.156, 6.143], [3.458, 0.83, 8.306], [2.146, 6.737, 7.413], [8.26, 7.586, 3.791], [5.31, 7.826, 5.729], [5.117, 7.957, 0.787], [10.086, 6.376, 9.461], [2.543, 9.616, 6.032]], "O": [[4.975, 10.668, 7.892], [5.978, 4.469, 8.973], [0.964, 8.218, 7.119], [0.431, 8.412, 2.698], [3.748, 0.338, 5.568], [7.126, 6.581, 10.043], [3.007, 8.893, 4.367], [6.631, 1.659, 5.865], [9.16, 1.683, 7.123], [2.475, 2.202, 1.689], [7.194, 4.395, 6.661], [0.926, 10.665, 10.558], [3.468, 2.558, 7.68], [9.765, 8.009, 0.024], [0.585, 2.765, 9.267], [6.172, 7.199, 7.334], [10.116, 10.17, 8.115], [9.783, 1.901, 4.341], [3.597, 8.212, 6.828], [10.673, 0.083, 2.396], [6.417, 5.548, 1.9], [9.084, 1.605, 10.222], [3.637, 4.839, 2.939], [6.833, 8.54, 1.181], [4.503, 6.29, 5.024], [6.692, 6.976, 4.43], [5.812, 9.494, 5.088], [0.96, 6.059, 8.854], [9.399, 10.026, 5.632], [9.122, 6.201, 2.871], [9.909, 4.254, 5.607], [3.483, 6.292, 8.644], [4.203, 7.868, 2.384], [10.322, 5.362, 0.209], [5.113, 1.137, 3.166], [3.456, 10.383, 1.778], [1.696, 6.346, 1.548], [5.979, 0.33, 0.663], [7.947, 3.828, 0.523], [2.196, 3.152, 4.333], [0.992, 2.25, 6.376], [1.97, 10.681, 7.654], [7.655, 9.682, 9.4], [8.976, 7.279, 8.173], [1.854, 8.195, 10.302], [4.417, 6.27, 0.254], [1.645, 6.311, 4.4], [2.304, 4.225, 0.069], [3.3, 1.024, 10.175], [4.685, 3.67, 5.512], [9.543, 7.318, 5.182], [5.399, 2.972, 0.661], [0.242, 4.236, 3.102], [10.711, 2.622, 1.098], [8.01, 1.307, 2.017], [7.321, 3.704, 4.036], [9.089, 4.776, 8.791], [0.998, 10.374, 5.089], [4.612, 8.924, 10.099], [2.074, 5.019, 6.648], [6.754, 1.506, 9.101], [8.626, 9.25, 3.141]], "Sn": [[9.769, 3.588, 10.3], [2.424, 6.189, 10.358], [1.953, 4.2, 2.054], [1.436, 1.771, 10.807], [8.345, 2.941, 5.675], [9.808, 8.415, 6.775], [7.163, 1.951, 0.276], [3.094, 4.895, 4.926], [8.485, 0.548, 8.656], [5.924, 4.932, 0.103], [10.808, 0.556, 6.503], [2.275, 7.651, 3.053], [4.291, 1.342, 1.352], [7.386, 5.772, 8.159]], "Zn": [[5.818, 10.417, 9.631], [10.798, 9.518, 0.993], [6.303, 5.164, 5.105], [1.617, 3.582, 7.848], [2.862, 9.685, 0.146], [10.454, 6.737, 1.583], [2.98, 2.045, 5.703], [4.228, 10.202, 3.641], [7.282, 10.264, 2.149], [5.231, 3.459, 7.479], [4.674, 7.807, 8.506], [5.103, 6.262, 3.045], [5.719, 2.517, 4.24], [8.035, 4.661, 2.441], [1.082, 9.401, 8.935], [10.501, 5.778, 4.405]]}}, "run_times": ["r²SCAN response to a field in our DFT code, 4 runs (99 to 104 atoms): 24 to 38 s each on one H100."]}